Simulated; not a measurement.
{"formula": "Pt7CuBi2Sb2", "space_group": "I4/mmm", "property": "optical response and colour of a metal", "method": {"name": "r²SCAN", "program": "dft", "known_error": "In our tests on 21 metals, its reflectance near 633 nm missed the measured one by 4 percentage points in the median, but by 19 to 28 in copper, TiN and AuAl₂, and in an earlier test by 38 in VN."}, "notes": ["The spectrum is that of independent particles, without local fields or spin–orbit coupling. The free electrons' damping isn't calculated, but taken as 0.1 eV. The transitions between bands are smeared by 0.1 eV, and their lifetimes, which would smooth peaks and dips, are left out.", "A reflectance is a flat surface's at normal incidence, and the colour is that of its mirror reflection in daylight. They and ε are means over polarisations. The film is free-standing and has that mean ε, and the sunlight is AM1.5G. The sphere is far smaller than the wavelength, and a value for a range is a mean over photon energy.", "The lowest plasmon is taken as the first energy at which ε₁ rises through zero with an ε₂ under 2, or under 5 if that zero is sharp. The strongest peak of energy loss can lie far higher. Over 8 eV ε₁ often grazes zero, so the plasmon can be many eV wide, and another zero could have counted. Its energy hasn't been tested against measurement."], "structure": {"cell": {"a": 3.964, "c": 31.495}, "sites": [["Pt", "2a", 0, 0, 0], ["Pt", "4e", 0, 0, 0.1986], ["Pt", "8g", 0, 0.5, 0.0612], ["Cu", "2b", 0, 0, 0.5], ["Bi", "4e", 0, 0, 0.2871], ["Sb", "4e", 0, 0, 0.1158]], "relaxed_in": "r²SCAN", "starting_structure": "a calculated one from the Alexandria database"}, "values": {"unscreened_plasma_energy_of_free_electrons_eV": 4.4, "least_unscreened_plasma_energy_over_polarisations_eV": 2.96, "polarisation_of_plasmon_and_onset": "across c", "lowest_plasmon_eV": 13.91, "interband_onset_eV": null, "reflectance_percent": {"450 nm": 58, "550 nm": 63, "633 nm": 67, "650 nm": 67}, "permittivity_at_633_nm": {"ε1": -11, "ε2": 20}, "interband_ε2": {"0.5 eV": 118, "0.75 eV": 64, "1 eV": 41, "1.25 eV": 40, "1.5 eV": 29, "2 eV": 19, "3 eV": 13, "5 eV": 5.6}, "plasmonic_quality_−ε1/ε2_at_633_nm": 0.52, "colour_CIELAB": {"L*": 83, "a*": 2, "b*": 4, "C*": 5}, "sunlight_absorbed_by_an_opaque_piece_percent": 32, "daylight_through_a_10_nm_film_percent": 24, "width_of_hyperbolic_range_eV": 0.0, "absorption_of_a_small_sphere_in_water_um2_per_um3": {"400 to 700 nm": 16, "700 to 1350 nm": 3.8}, "mean_interband_ε2_from_800_to_2500_nm": 53}, "ground_state": {"method": "r²SCAN", "program": "dft", "energy_above_hull_meV_per_atom": 33, "magnetic_order": "none"}, "notes_on_the_results": {"notes": ["The free electrons' plasma energy is 4.40 eV (5.0 across c and 3.0 along c). The plasmon is given for light polarised across c, where the crystal conducts best. That polarisation's ε₁ first rises through zero at 7.39 eV, but with an ε₂ of 3.4 that is too damped to count as a plasmon. With such a loss a zero counts only if its width is under a fifth of its energy, and this one's width is more than that energy. The lowest zero that is sharp, or has little loss, is the plasmon at 13.91 eV.", "For light polarised across c, the ε₂ of the transitions between bands is already over 1 at 0.3 eV, the lowest energy that is looked at, so no onset is given. A clear window, in which it stays under 1 just above the plasmon, is looked for only where the plasmon lies under 5 eV.", "At 633 nm, by axis, ε is −16 + 18i across c and −0.16 + 24i along c. Depending on the polarisation, it reflects 72% across c and 57% along c, a contrast of 15 points.", "The absorption of a small sphere of it in water has no strong, clear peak between 0.5 and 5 eV, but rises to 89 μm² per μm³ by 5 eV. The sphere's plasmon needs ε₁ near −3.5 and a small ε₂.", "From 7.39 eV to 7.78 eV, ε₁ is negative for one polarisation and positive for another, and that is the widest of several such stretches. But to count as hyperbolic it has to be larger in size than ε₂ in both, and no such range is 0.05 eV wide. Within that stretch it comes nearest at 7.48 eV, where ε is 0.06 + 3.5i across c and −1.6 + 3.9i along c."]}, "run_times": {"this_property": ["r²SCAN single point with independent-particle optics (12 atoms, 256 k-points, 128-point k-mesh for the optics, 212 bands, k·p interpolation between the k-points): 3.9 min on 4 vCPUs (Intel Xeon)."]}}